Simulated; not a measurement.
{"formula": "K3AsS3", "space_group": "P2_13", "property": "Pockels effect", "method": {"name": "r²SCAN perturbation theory for χ⁽²⁾, the Raman tensors and the Born charges, and r²SCAN+rVV10 finite displacements for the vibrations at Γ, in a clamped cell at 0 K and at low optical frequency", "program": "The DFT code, with our own scripts for combining those by Veithen, Gonze and Ghosez's formula", "known_error": "In our tests on ten bulk crystals with gaps over 1.5 eV in r²SCAN, a main entry was typically 16% from the measured one and 0.6 to 1.3 times it, but three or four times off against films of AlN and GaN, and other entries were rougher."}, "notes": ["r is in Voigt's notation, with x, y and z along a, b and c. Symmetry gives the entries that aren't listed, and all change sign in the inverted crystal.", "Each largest value is over all polarisations of the light and directions of the field. The field's sense, which isn't given, is the one that makes r positive, and its parts' signs follow that.", "A field E changes the refractive index n by −n³rE/2.", "A direction in square brackets is a lattice vector's.", "The remaining notes are on the crystal's structure and ground state.", "The gap in r²SCAN+rVV10 is typically 20 to 30% too narrow, by our tests."], "values": {"largest_r_pm_per_V": 0.6, "largest_n3r_pm_per_V": 3.88, "largest_n3r_over_the_permittivity_along_the_field_pm_per_V": 0.5, "of_the_largest_r": {"light_polarised": "along [111]", "field": "along [111]", "electrons_part_pm_per_V": 0.19, "ions_part_pm_per_V": 0.41, "clamped_permittivity_along_the_field": 7.78, "vibrations_that_give_most": [{"frequency_cm-1": 233, "part_pm_per_V": -0.34, "kinetic_energy": "77% on S and 18% on As"}, {"frequency_cm-1": 222, "part_pm_per_V": 0.24, "kinetic_energy": "84% on S and 13% on K"}, {"frequency_cm-1": 81, "part_pm_per_V": 0.23, "kinetic_energy": "75% on K and 16% on As"}]}, "r_pm_per_V": {"r41": 0.52}, "electrons_parts_pm_per_V": {"r41": 0.17}, "ions_parts_pm_per_V": {"r41": 0.35}, "refractive_index": 1.864}, "structure": {"cell": {"a": 9.294}, "sites": [["K", "4a", 0.0742, 0.0742, 0.0742], ["K", "4a", 0.3116, 0.3116, 0.3116], ["K", "4a", 0.8148, 0.8148, 0.8148], ["As", "4a", 0.5248, 0.5248, 0.5248], ["S", "12b", 0.0064, 0.2073, 0.4029]], "relaxed_in": "r²SCAN+rVV10", "starting_structure": "a calculated one from the Materials Project"}, "ground_state": {"method": "r²SCAN+rVV10", "program": "dft", "energy_above_hull_meV_per_atom": 0, "magnetic_order": "none"}, "notes_on_the_results": {"notes": ["The electrons' response keeps r²SCAN's own gap, which is about 3.0 eV on its k-mesh, though a mesh can miss the band edges. The cell is clamped, as above its acoustic resonances, so the part that a piezoelectric strain adds is left out.", "The product n³r is largest for about the same light and field as r.", "The ratio of n³r to the clamped permittivity along the field is largest for about the same light and field as r."]}, "run_times": {"this_property": ["r²SCAN DFPT Raman tensors and χ⁽²⁾ with their ground state (28 atoms, 3×3×3 k-mesh, further k-points of its own for the field's response): 3.3 min on 16 vCPUs (Intel Xeon).", "r²SCAN+rVV10 finite-difference Γ-point phonons with their ground state (28 atoms, 3×3×3 k-mesh): 1.7 min on 16 vCPUs (AMD EPYC).", "r²SCAN DFPT permittivity and Born charges with their ground state (28 atoms, 3×3×3 k-mesh, further k-points of its own for the field's response): 25 s on 16 vCPUs (AMD EPYC).", "Together these used 87 vCPU-minutes."]}}